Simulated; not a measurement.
{"formula": "Tl3Bi2Cl6F3", "space_group": "P321", "property": "relaxed structure and formation energy", "method": {"name": "r²SCAN+rVV10", "program": "dft"}, "notes": ["The values with spin–orbit coupling rest on a further run, with no atom moved. All the others leave it out. In our tests on four compounds of Pb, formation energies lay 0.12 eV per atom below measured enthalpies on average without the coupling, and 0.03 below with it.", "The hull is built from a list of measured and predicted phases of these elements, in the same method. Most of those were relaxed by a learned potential and then loosely by DFT, which in a few left the potential's cell as it was.", "Without spin–orbit coupling, which lowers free atoms of Tl, Pb, Bi and Po, the cohesive energy is too high.", "A label such as Tl1 counts that element's sites, in the structure's order.", "The formation energy is relative to hcp Tl, rhombohedral Bi, Cl₂ molecules and F₂ molecules.", "Our list of phases has no other structure of this formula, so none was compared.", "Without spin–orbit coupling, the gap in r²SCAN+rVV10 of a compound of Pb, Bi or Po can be far wider than the real one, as it is in PbTe and Bi₂Te₃.", "With spin–orbit coupling a gap in r²SCAN+rVV10 is usually too narrow, so it needn't be nearer the real one than the gap without."], "values": {"formation_energy_eV_per_atom": -1.586, "energy_above_hull_meV_per_atom": 80, "cohesive_energy_eV_per_atom": 3.21, "band_gap_eV": 3.55, "gap_is_direct": false, "least_direct_gap_eV": 3.77, "density_g_per_cm3": 5.91, "volume_Å3_per_atom": 26.12, "magnetic_order": "none", "formation_energy_with_spin_orbit_eV_per_atom": -1.478, "band_gap_with_spin_orbit_eV": 2.85, "least_direct_gap_with_spin_orbit_eV": 2.98, "dimensions_of_bonding": 3, "is_polar": false, "nearest_neighbours_Å": {"Bi–F": 2.35, "Bi–Cl": 2.62, "Tl–F": 2.97, "Tl–Cl": 3.24}, "neighbours": {"Tl1": "3 F at 2.97 Å and 6 Cl at 3.34 Å", "Tl2": "6 Cl (3 at 3.24 and 3 at 3.26 Å)", "Bi": "3 F at 2.35 Å and 3 Cl at 2.62 Å [BiF₃Cl₃ octahedron, angles 81 to 103°]", "Cl": "1 Bi at 2.62 Å and 3 Tl (1 at 3.24, 1 at 3.26 and 1 at 3.34 Å)", "F": "2 Bi at 2.35 Å (152° apart) and 1 Tl at 2.97 Å"}, "lowest_mixture_of_other_formulas": [{"formula": "Tl2BiCl5", "space_group": "Pnma", "share_of_atoms": 0.571, "formation_energy_eV_per_atom": -1.276, "structure_is_from": "Alexandria"}, {"formula": "BiF3", "space_group": "Pnma", "share_of_atoms": 0.286, "formation_energy_eV_per_atom": -2.671, "structure_is_from": "the Materials Project"}, {"formula": "TlCl", "space_group": "Pm-3m", "share_of_atoms": 0.143, "formation_energy_eV_per_atom": -1.214, "structure_is_from": "the Materials Project"}], "energy_above_that_mixture_meV_per_atom": 80}, "structure": {"cell": {"a": 7.098, "c": 8.382}, "sites": [["Tl", "1a", 0, 0, 0], ["Tl", "2d", "1/3", "2/3", 0.3906], ["Bi", "2d", "1/3", "2/3", 0.8806], ["Cl", "6g", 0.1177, 0.7828, 0.6887], ["F", "3e", 0.4188, 0, 0]], "relaxed_in": "r²SCAN+rVV10", "before_relaxation": {"source": "a calculated one, made by putting other elements into a structure from the Materials Project or the Crystallography Open Database and relaxing it with the learned potential PET-OMat", "space_group": "P321", "cell": {"a": 7.282, "c": 8.843}, "sites": [["Tl", "1a", 0, 0, 0], ["Tl", "2d", "1/3", "2/3", 0.417], ["Bi", "2d", "1/3", "2/3", 0.8891], ["Cl", "6g", 0.0956, 0.7502, 0.7065], ["F", "3e", 0.4172, 0, 0]]}}, "notes_on_the_results": {"notes": ["DFT reaches this structure both by itself and after a learned potential has taken the relaxation's first steps. No distortion of lower symmetry was looked for, except any that an order of spins or orbitals brings, so the crystal may be unstable against one.", "Through its 6 Cl and 3 F, Tl1 shares edges with 6 Bi, and corners with 12 Tl. Through its 6 Cl, Tl2 shares a face with 1 Bi, edges with 3 Tl, and corners with 6 Tl (Tl–Cl–Tl 105 to 168°) and 3 Bi. Through its 3 Cl and 3 F, Bi shares a face with 1 Tl, edges with 3 Tl, and corners with 3 Tl and 3 Bi (Bi–F–Bi 152°).", "No moments survive from a start with parallel spins.", "The band gap is indirect, from Γ to L. The least direct gap lies at a point near k = (0, 0, 0.08). Here k is in the reciprocal axes of the conventional cell."], "on_the_method": {"known_error": "On compounds with a large volume per atom in our tests, it missed measured formation enthalpies by 0.06 eV per atom and volumes by 1.7% on average. Its competing phases and elements may have used any of our builds. Put on one zero, their energies agreed within 0.13 meV per atom in nine of ten, but about one magnetic run in fifty ended in another state."}}, "run_times": {"relaxation_and_ground_state": ["The learned potential PET-MAD, first guess at the structure, which DFT may not use (14 atoms): 10 s on 4 vCPUs (Intel Xeon).", "r²SCAN+rVV10 single point, 3 runs (14 atoms): from 7 s (18 k-points) to 39 s (36 k-points, spin-polarised) on 4 vCPUs (Intel Xeon), summing to 81 s.", "r²SCAN+rVV10 relaxation, 2 runs (14 atoms): 11 s (135 k-points, 2 steps) and 25 s (36 k-points, 9 steps) on 16 vCPUs (Intel Xeon).", "r²SCAN+rVV10 relaxation, 2 runs (14 atoms, 18 k-points): 14 s (4 steps) and 30 s (7 steps) on 4 vCPUs (Intel Xeon).", "r²SCAN+rVV10 single point with band energies (14 atoms, 36 k-points, bands at 25 k-points): 11 s on 16 vCPUs (Intel Xeon).", "r²SCAN+rVV10 single point with band energies, 2 runs (14 atoms, 36 k-points): 9 s (bands at 7 k-points) and 10 s (bands at 8 k-points) on 4 vCPUs (Intel Xeon).", "r²SCAN+rVV10+SOC single point with band energies, 2 runs (14 atoms, 18 k-points): 18 s (bands at 11 k-points) and 23 s (with a search for the band edges over many further k-points) on 16 vCPUs (Intel Xeon).", "Together these used 34 vCPU-minutes."]}}